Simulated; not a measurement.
{"formula": "HfTiO4", "space_group": "I4_1/a", "property": "point defect", "of": {"defect": "Nb on Ti's site"}, "method": {"name": "r²SCAN supercell at one k-point, searched from several starting structures in PBEsol, relaxed in VASP, given its energies by single points in our DFT code, corrected for its size, and set against HSE06's band edges", "program": "VASP 6.6.1 for the supercells' structures, with our DFT code for their energies, our DFT code for the band edges and the permittivity, and pydefect 0.10.1 for the correction", "known_error": "Twenty donors' levels were 0.15 eV from measured ones on average, but the seven deeper than 0.1 eV were 0.4 off and the worst 1.4; formation energies were 0.5 eV off for Schottky and Frenkel pairs, nearly all in halides, and a like calculation of neutral oxygen vacancies was 0.8 eV off. All those tests but the oxygen vacancies' had VASP's energies for the supercells, and not our DFT code's. The cells weren't relaxed again in our DFT code, which would usually change the energies only slightly. A capture's relaxation and emission peak are more sensitive to that."}, "notes": ["Charges from +1 to −1 were calculated, in a supercell of 96 atoms whose images lie 9.9 Å apart. There, at one mean-value k-point, away from Γ, VASP relaxed nine defect structures with PBEsol, and then, with r²SCAN, the best at each charge that the defect held. A relaxation stops, often at its first step in the second functional, once it is predicted to gain under 4 meV more in the first or 8 meV in the second, and that gain is counted. One that runs out of steps may have up to 50 meV left. The size correction (after Kumagai and Oba) uses a static permittivity of 16 to 34 by axis.", "The remaining notes are on the crystal's structure and ground state.", "In a wide-gap oxide of Ti, V, Nb, Ta, Mo or W, the gap in r²SCAN is typically 0 to 15% below the measured edge of absorption, by our tests."], "caution": "Some of these results are doubtful; see the notes after them.", "values": {"host_band_gap_eV": 4.97, "stable_charges": [1, 0], "further_charges_may_be_stable": true, "transition_levels": [{"charges": "+1/0", "above_valence_band_eV": 4.14, "below_conduction_band_eV": 0.83}], "formation_energy_with_fermi_level_at_valence_band_top_eV": {"+1": -3.37, "0": 0.77, "-1": 6.6}, "formation_energy_with_fermi_level_in_mid_gap_eV": -0.89, "growth_for_these_energies": {"favours_the_defect": "most", "chemical_potentials_from_elements_at_0_K_eV": {"Nb": -2.4, "Ti": -3.81}, "in_equilibrium_with": ["the phases into which the crystal would decompose, in its place", "solid TiO₂ from the Materials Project", "solid Ti₁₅NbO₃₂ from the Materials Project"]}, "unpaired_electrons": {"+1": 0, "0": 1}, "capture_of_a_carrier": {"charge_before": 0, "captures": "hole", "zero_phonon_line_eV": 4.14, "relaxation_energy_eV": 0.71, "mean_phonon_energy_meV": 85, "huang_rhys_factor": 8.4, "classical_barrier_to_nonradiative_capture_eV": 4.12, "emission_peak_if_radiative_eV": 3.43, "emission_width_at_300_K_eV": 0.6}}, "structure": {"origin_choice": 2, "cell": {"a": 4.944, "c": 10.421}, "sites": [["Hf", "4a", 0, 0.25, 0.125], ["Ti", "4b", 0, 0.25, 0.625], ["O", "16f", 0.1862, 0.0172, 0.2885]], "relaxed_in": "r²SCAN", "starting_structure": "a calculated one from the Alexandria database"}, "ground_state": {"method": "r²SCAN", "program": "our DFT code", "energy_above_hull_meV_per_atom": 19, "magnetic_order": "none"}, "notes_on_the_results": {"notes": ["Aligned by the mean electrostatic potential, HSE06's valence-band top lies 0.67 eV below r²SCAN's, and its conduction-band bottom 0.64 eV above r²SCAN's, whose gap is 3.66 eV with the supercell's settings. These values leave out spin–orbit coupling, which hardly changes the ground state's gap. Unless it is said below, a deep level stays put while those edges move, so its depth changes by that edge's shift.", "The formation energies and levels are from single points in our DFT code with r²SCAN, at the same k-point, on the structures that VASP relaxed: the perfect cell's and the defect's at charges of +1, 0 and −1. The elements' energies are our DFT code's too, as the chemical potentials are. The structures, the spins, the orbitals that decide which states count and the relaxation that follows a capture are VASP's. So are r²SCAN's own gap and band edges above, and the energy by which the perfect crystal traps a carrier, which therefore compares only roughly with the energies here.", "At a charge of +1, it has 4 O at 1.90 Å, where Ti had 4 O at 1.85 Å. At a charge of 0, with one unpaired electron and 78% of the atoms' spin on one Nb, it has 4 O at 1.96 Å, where Ti had 4 O at 1.85 Å.", "These energies put the crystal 19 meV per atom above its competing phases of other formulas, which is within the functional's error, so it is taken as level with them, which narrows the chemical potentials' range or fixes them.", "At a charge of 0 the defect can capture a hole from the valence-band top, which frees 4.14 eV. The atoms then move, by 1.3 amu^½ Å in mass-weighted distance, and give 0.71 eV to phonons, so the emission peaks at 3.43 eV. Of that relaxation, 0.29 eV is the correction for the cell's size, mostly for the ions' polarisation beyond it. The motion and its forces are only those within the cell. By the forces that set off that motion, the phonons' mean energy is 85 meV, and so the Huang–Rhys factor is 8.4. That makes the band 0.58 eV wide at half its height in the cold, and 0.60 eV at 300 K. The two states' parabolas cross 4.1 eV up, which is the classical barrier to capture without light. Any error in HSE06's gap passes into these energies. Stiff modes rule the phonons' mean energy, so the Huang–Rhys factor is a lower bound. This isn't the light of a transition within Nb's own d or f shells, which wasn't calculated. The hole is taken from its band's edge, though by this method it first traps itself in this crystal, by 0.51 eV, which would lower the zero-phonon line by as much. In our tests in GaN, this method's emission peaks were 0.15 to 0.9 eV too low.", "Where Nb has a partly filled d or f shell, its levels are less sure, since r²SCAN misplaces such a shell. At a charge of −1 the extra electrons spread widely from each of the search's usual starting structures that settled in PBEsol, whose conduction band lies too low. So three distorted starting structures were relaxed again at a k-point where that band lies 0.14 eV higher. None gave a settled structure with those electrons localised in the gap. A DX centre isn't ruled out.", "O₂ is taken as no richer than at 1000 K and 1 bar, and all else is at 0 K. With the Fermi level less than 3.37 eV above the valence-band top its energy is below zero, so it would form until it had pushed the Fermi level back.", "At a charge of −1, where it isn't stable, the last carriers may be the band's own, which only so small a cell holds near the defect. Only the nearest neighbours are listed, so longer bonds may be left out. In such a compound of Ti, HSE06's gap may be too wide as well as too narrow, and the levels' depths err with it. The edges' error also passes into the formation energies of charged states, and of those with a shallow or localised carrier."]}, "run_times": {"this_property": ["Our DFT code, r²SCAN single point (12 atoms, 75 k-points): 7 s on 4 vCPUs (Intel Xeon).", "Our DFT code, HSE06 single point with band energies (12 atoms, 4×4×4 k-mesh, bands at 3 k-points): 39 s on 16 vCPUs (AMD EPYC).", "Our DFT code, r²SCAN single point with band energies (12 atoms, 147 k-points, bands at 4 k-points): 9 s on 4 vCPUs (AMD EPYC).", "Our DFT code, r²SCAN DFPT Γ-point phonons, permittivity and Born charges with their ground state (12 atoms, 75 k-points, further k-points of its own for the field's response): 19 s on 16 vCPUs (AMD EPYC).", "pydefect, finite-size charge corrections, 11 runs: 2 to 3 s each on 4 vCPUs (AMD EPYC), summing to 28 s.", "Our DFT code, r²SCAN single point, 4 runs (96 atoms, 1 k-point): from 75 s to 4.2 min (spin-polarised) on 4 vCPUs (Intel Xeon), summing to 9.6 min.", "Its runs, timed or not, include those on the perfect crystal, and any on an element, but not those behind its hull of competing phases."]}}